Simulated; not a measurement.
{"formula": "InAl2Sb3", "space_group": "Cc", "property": "electric field gradients and quadrupole couplings", "method": {"name": "r²SCAN+rVV10", "program": "dft", "known_error": "In our tests on 74 crystals, 83 quadrupole couplings of various elements lay typically 10% from the measured ones, and within 25% four times in five, though small ones can be far off."}, "notes": ["The gradients are for atoms at rest. Vzz is the tensor's principal value of largest size. A coupling is the size of eQVzz/h, for the isotope's tabulated quadrupole moment Q (Stone, IAEA, INDC(NDS)-0833, 2021). A site's number counts its element's sites in the structure's order.", "Spin–orbit coupling is left out, which can move the gradients at and beside In and Sb. In our tests it moved some heavy elements' by next to nothing, and Bi's in Bi₂Se₃ by over half.", "The remaining notes are on the crystal's structure and ground state.", "The gap in r²SCAN+rVV10 is typically 20 to 30% too narrow, by our tests.", "With spin–orbit coupling a gap in r²SCAN+rVV10 is usually too narrow, so it needn't be nearer the real one than the gap without."], "caution": "Some of these results are doubtful; see the notes after them.", "values": {"sites": {"In": {"Vzz_1e21_V_per_m2": 0.67, "asymmetry": 0.92, "isotope": "115In", "quadrupole_coupling_size_MHz": 12.5, "highest_NQR_line_MHz": 1.93}, "Al1": {"Vzz_1e21_V_per_m2": -0.155, "asymmetry": 0.99, "isotope": "27Al", "quadrupole_coupling_size_MHz": 0.55, "highest_NQR_line_MHz": 0.146}, "Al2": {"Vzz_1e21_V_per_m2": -0.23, "asymmetry": 0.18, "isotope": "27Al", "quadrupole_coupling_size_MHz": 0.831, "highest_NQR_line_MHz": 0.248}, "Sb1": {"Vzz_1e21_V_per_m2": 5.23, "asymmetry": 0.19, "Vzz_axis": "towards a neighbouring In", "isotope": "121Sb", "quadrupole_coupling_size_MHz": 68.6, "highest_NQR_line_MHz": 20.4}, "Sb2": {"Vzz_1e21_V_per_m2": 4.56, "asymmetry": 0.39, "Vzz_axis": "towards a neighbouring In", "isotope": "121Sb", "quadrupole_coupling_size_MHz": 59.8, "highest_NQR_line_MHz": 17.5}, "Sb3": {"Vzz_1e21_V_per_m2": -5.45, "asymmetry": 0.78, "Vzz_axis": "at 31° to its shortest bond (to Al)", "isotope": "121Sb", "quadrupole_coupling_size_MHz": 71.6, "highest_NQR_line_MHz": 19.6}}}, "structure": {"cell": {"a": 7.675, "b": 13.309, "c": 7.672, "beta": 109.29}, "sites": [["In", "4a", 0, 0.0854, 0], ["Al", "4a", 0.0004, 0.253, 0.5007], ["Al", "4a", 0.0006, 0.4171, 1.0001], ["Sb", "4a", 0.1111, 0.4177, 0.3687], ["Sb", "4a", 0.1312, 0.2583, 0.8703], ["Sb", "4a", 0.1344, 0.091, 0.3869]], "relaxed_in": "r²SCAN+rVV10", "starting_structure": "a calculated one from the Alexandria database"}, "ground_state": {"method": "r²SCAN+rVV10", "program": "dft", "energy_above_hull_meV_per_atom": 2, "magnetic_order": "none"}, "notes_on_the_results": {"notes": ["By Löwdin's projections, Sb1's p orbital along the axis of Vzz holds 1.19 electrons, and the two across it 1.21 each on average; Sb2's p orbital along the axis of Vzz holds 1.19 electrons, and the two across it 1.20 each on average; Sb3's p orbital along the axis of Vzz holds 1.20 electrons, and the two across it 1.19 each on average. These counts move charge from anions to cations, so they compare only between sites with like neighbours, and to about 0.03 electron. So small an imbalance says little about the gradient.", "Where the asymmetry is near 1, Vzz's sign and axis say little."]}, "run_times": {"this_property": ["r²SCAN+rVV10 single point with electric field gradients (12 atoms, 5×5×5 k-mesh): 10 s on 16 vCPUs (AMD EPYC).", "r²SCAN+rVV10 single point (12 atoms, 5×5×5 k-mesh): 26 s on 16 vCPUs (AMD EPYC).", "Together these used 9.6 vCPU-minutes."]}}